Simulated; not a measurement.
{"formula": "Ba4InSi", "space_group": "P-1", "property": "electric field gradients and quadrupole couplings", "method": {"name": "r²SCAN", "program": "dft", "known_error": "These runs use the DFT code's usual PAW data, as the ground state did."}, "notes": ["The gradients are for atoms at rest. Vzz is the tensor's principal value of largest size. A coupling is the size of eQVzz/h, for the isotope's tabulated quadrupole moment Q (Stone, IAEA, INDC(NDS)-0833, 2021). A site's number counts its element's sites in the structure's order.", "Spin–orbit coupling is left out, which can move the gradients at and beside In. In our tests it moved some heavy elements' by next to nothing, and Bi's in Bi₂Se₃ by over half.", "The gradients are those of the magnetic state, whose order, uneven filling of the orbitals or slight distortion can give a site a gradient or an asymmetry that the structure's symmetry forbids. Where it makes a site's atoms differ, the largest is given. An NQR line leaves out the hyperfine field of that order, which would split it."], "caution": "Some of these results are doubtful; see the notes after them.", "values": {"sites": {"Ba1": {"Vzz_1e21_V_per_m2": 3.2, "asymmetry": 0.84, "isotope": "137Ba", "quadrupole_coupling_size_MHz": 18.2, "highest_NQR_line_MHz": 10.1}, "Ba2": {"Vzz_1e21_V_per_m2": -4.57, "asymmetry": 0.36, "isotope": "137Ba", "quadrupole_coupling_size_MHz": 26.1, "highest_NQR_line_MHz": 13.3}, "Ba3": {"Vzz_1e21_V_per_m2": 4.58, "asymmetry": 0.91, "isotope": "137Ba", "quadrupole_coupling_size_MHz": 26.1, "highest_NQR_line_MHz": 14.7}, "Ba4": {"Vzz_1e21_V_per_m2": 9.95, "asymmetry": 0.87, "isotope": "137Ba", "quadrupole_coupling_size_MHz": 56.8, "highest_NQR_line_MHz": 31.8}, "In": {"Vzz_1e21_V_per_m2": -6.29, "asymmetry": 0.68, "Vzz_axis": "towards a neighbouring Ba", "isotope": "115In", "quadrupole_coupling_size_MHz": 117, "highest_NQR_line_MHz": 18.8}, "Si": {"Vzz_1e21_V_per_m2": 2.87, "asymmetry": 0.45}}}, "structure": {"cell": {"a": 6.939, "b": 8.805, "c": 9.714, "alpha": 113.29, "beta": 103, "gamma": 96.59}, "sites": [["Ba", "2i", 0.031, 0.2734, 0.463], ["Ba", "2i", 0.0991, 0.2154, 0.8505], ["Ba", "2i", 0.3917, 0.6113, 0.2606], ["Ba", "2i", 0.4327, 0.0836, 0.2103], ["In", "2i", 0.2025, 0.6451, 0.8712], ["Si", "2i", 0.3184, 0.9951, 0.4932]], "relaxed_in": "r²SCAN", "starting_structure": "a calculated one from the Alexandria database"}, "ground_state": {"method": "r²SCAN", "program": "dft", "energy_above_hull_meV_per_atom": 34, "magnetic_order": "ferrimagnetic", "kind_of_order_is_decided_in_this_method": false}, "notes_on_the_results": {"notes": ["At Ba1, Ba2, Ba3, Ba4 and Si, a coarser mesh of k-points may change the gradient by up to a quarter, or by 0.04 × 10²¹ V/m² where it is small.", "Where the asymmetry is near 1, Vzz's sign and axis say little.", "The remaining notes are on the crystal's structure and ground state.", "The crystal's relaxation began in space group C2/c with 12 atoms in the primitive cell, and didn't keep that symmetry.", "DFT often gives a metal weak moments that the real one lacks, so this one's may not be real."]}, "run_times": {"this_property": ["r²SCAN single point with electric field gradients (24 atoms, 192 k-points, spin-polarised): 6.4 min on 16 vCPUs (Intel Xeon).", "r²SCAN single point with electric field gradients on a coarser k-mesh as a check (24 atoms, 96 k-points, spin-polarised): 2.2 min on 16 vCPUs (Intel Xeon).", "Together these used 2.3 vCPU-hours."]}}